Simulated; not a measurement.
{"formula": "Ca5Mg2Ni2", "space_group": "Cmce", "property": "electric field gradients and quadrupole couplings", "method": {"name": "r²SCAN", "program": "our DFT code", "known_error": "In our tests on 74 crystals, 83 quadrupole couplings of various elements lay typically 10% from the measured ones, and within 25% four times in five, though small ones can be far off."}, "notes": ["The gradients are for atoms at rest. Vzz is the tensor's principal value of largest size. A coupling is the size of eQVzz/h, for the isotope's tabulated quadrupole moment Q (Stone, IAEA, INDC(NDS)-0833, 2021). A site's number counts its element's sites in the structure's order.", "The gradient at Ni is less sure than the known error says. In our repeats of gradients over 0.3 × 10²¹ V/m² that passed our other checks, our DFT code's and VASP's sizes differed by over a quarter at 17 of 48 sites of Ni and 12 of 44 of Ir, against 4% of all others."], "caution": "Some of these results are doubtful; see the notes after them.", "structure": {"cell": {"a": 18.265, "b": 7.433, "c": 7.487}, "sites": [["Ca", "4a", 0, 0, 0], ["Ca", "16g", 0.1118, 0.1794, 0.3203], ["Mg", "8d", 0.2298, 0, 0], ["Ni", "8f", 0, 0.1066, 0.608]], "relaxed_in": "r²SCAN", "starting_structure": "a calculated one from the Alexandria database"}, "values": {"sites": {"Ca1": {"Vzz_1e21_V_per_m2": 2.35, "asymmetry": 0.07, "isotope": "43Ca", "quadrupole_coupling_size_MHz": 2.32, "highest_NQR_line_MHz": 0.496}, "Ca2": {"Vzz_1e21_V_per_m2": 1.07, "asymmetry": 0.46, "isotope": "43Ca", "quadrupole_coupling_size_MHz": 1.06, "highest_NQR_line_MHz": 0.221}, "Mg": {"Vzz_1e21_V_per_m2": -0.84, "asymmetry": 0.15, "Vzz_axis": "along a", "isotope": "25Mg", "quadrupole_coupling_size_MHz": 4.05, "highest_NQR_line_MHz": 1.21}, "Ni": {"Vzz_1e21_V_per_m2": 0.72, "asymmetry": 0.2, "isotope": "61Ni", "quadrupole_coupling_size_MHz": 2.83, "highest_NQR_line_MHz": 1.42}}}, "ground_state": {"method": "r²SCAN", "program": "our DFT code", "energy_above_hull_meV_per_atom": 106, "magnetic_order": "none"}, "notes_on_the_results": {"notes": ["At Ca1, Ca2 and Ni, a coarser mesh of k-points may change the gradient by up to a quarter, or by 0.04 × 10²¹ V/m² where it is small."]}, "run_times": {"this_property": ["Our DFT code, r²SCAN single point with electric field gradients, 2 runs (18 atoms): 17 s (200 k-points) and 37 s (420 k-points) on 16 vCPUs."]}}